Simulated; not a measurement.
{"formula": "HgCr4Se8", "space_group": "F-43m", "property": "relaxed structure and formation energy", "method": {"name": "r²SCAN", "program": "dft", "known_error": "On magnetic metals in our tests, it missed measured formation enthalpies by 0.08 eV per atom and volumes by 2% on average. Its competing phases and elements may have used any of our builds. Put on one zero, their energies agreed within 0.13 meV per atom in nine of ten, but about one magnetic run in fifty ended in another state."}, "notes": ["A learned potential took the relaxation's first steps, and DFT finished it. No distortion of lower symmetry was looked for, except any that an order of spins or orbitals brings, so the crystal may be unstable against one.", "The values with spin–orbit coupling rest on a further run, with no atom moved and the spins started along c. All the others leave it out.", "The hull is built from a list of measured and predicted phases of these elements, in the same method. Most of those were relaxed by a learned potential and then loosely by DFT, which in a few left the potential's cell as it was.", "In our tests the cohesive energies of 22 transition metals missed by 0.4 eV per atom on average, and a compound carries its elements' errors in proportion.", "The states at the Fermi level are averaged over about 0.1 eV.", "A label such as Se1 counts that element's sites, in the structure's order.", "Our list of phases has no other structure of this formula, so none was compared.", "Without a U, r²SCAN can turn an insulating sulfide or selenide with moments into a metal, as r²SCAN did GaV₄S₈ in our tests, though most such metals had no gap in HSE06 either.", "r²SCAN can give a metal moments that are too large, or that the real one lacks, and can choose the wrong order."], "values": {"formation_energy_eV_per_atom": -0.662, "energy_above_hull_meV_per_atom": 37, "cohesive_energy_eV_per_atom": 3.33, "band_gap_eV": 0.0, "states_at_fermi_level_per_eV_per_atom": 0.21, "unenhanced_sommerfeld_coefficient_mJ_per_K2_per_mol_of_atoms": 0.49, "density_g_per_cm3": 5.9, "volume_Å3_per_atom": 22.52, "magnetic_order": "ferromagnetic", "kind_of_order_is_decided_in_this_method": true, "net_moment_μB_per_formula_unit": 10.1, "formation_energy_with_spin_orbit_eV_per_atom": -0.667, "band_gap_with_spin_orbit_eV": 0.0, "states_at_fermi_level_with_spin_orbit_per_eV_per_atom": 0.23, "dimensions_of_bonding": 3, "is_polar": false, "nearest_neighbours_Å": {"Cr–Se": 2.5, "Hg–Se": 2.57}, "neighbours": {"Hg": "4 Se at 2.57 Å [HgSe₄ tetrahedron]", "Cr": "6 Se (3 at 2.50 and 3 at 2.57 Å) [CrSe₆ octahedron, angles 79 to 95°]", "Se1": "1 Hg at 2.57 Å and 3 Cr at 2.57 Å", "Se2": "3 Cr at 2.50 Å"}, "shortest_distances_of_other_pairs_Å": {"Cr–Cr": 3.51}, "lowest_mixture_of_other_formulas": [{"formula": "HgCr2Se4", "space_group": "Fd-3m", "share_of_atoms": 0.538, "formation_energy_eV_per_atom": -0.701, "structure_is_from": "the Materials Project"}, {"formula": "Cr2Se3", "space_group": "R-3", "share_of_atoms": 0.385, "formation_energy_eV_per_atom": -0.834, "structure_is_from": "the Materials Project"}, {"formula": "Se", "share_of_atoms": 0.077}], "energy_above_that_mixture_meV_per_atom": 37}, "structure": {"cell": {"a": 10.54}, "sites": [["Hg", "4a", 0, 0, 0], ["Cr", "16e", 0.3823, 0.3823, 0.3823], ["Se", "16e", 0.1407, 0.1407, 0.1407], ["Se", "16e", 0.6191, 0.6191, 0.6191]], "relaxed_in": "r²SCAN", "before_relaxation": {"source": "a calculated one from the Alexandria database", "space_group": "F-43m", "cell": {"a": 10.572}, "sites": [["Hg", "4a", 0, 0, 0], ["Cr", "16e", 0.3836, 0.3836, 0.3836], ["Se", "16e", 0.1421, 0.1421, 0.1421], ["Se", "16e", 0.6194, 0.6194, 0.6194]]}}, "notes_on_the_results": {"notes": ["Through its 4 Se, Hg shares corners with 12 Cr. Through its 6 Se, Cr shares edges with 6 Cr, and corners with 3 Hg.", "The formation energy is relative to solid Hg, antiferromagnetic bcc Cr and trigonal Se.", "The relaxed crystal is itself among the listed phases, one from Alexandria.", "It has no gap, as the valence and conduction bands overlap, by at least 0.57 eV.", "With spin–orbit coupling it has no gap, as the valence and conduction bands, of both spins together, overlap by at least 0.53 eV. Without it there is none, as they overlap by at least 0.57 eV. The two overlaps come from different k-points, so a change in them needn't all be the coupling's."]}, "run_times": {"relaxation_and_ground_state": ["The learned potential PET-OMat, first guess at the structure, which DFT may not use (13 atoms): 11 s on 4 vCPUs (Intel Xeon).", "r²SCAN single point, 4 runs (13 atoms): from 18 s (6×6×6 k-mesh, light settings) to 56 s (7×7×7 k-mesh, spin-polarised) on 4 vCPUs (Intel Xeon), summing to 2.2 min.", "r²SCAN single point, 6 runs (spin-polarised): from 25 s (13 atoms, 6×6×6 k-mesh, light settings) to 85 s (26 atoms, 196 k-points) on 16 vCPUs (Intel Xeon), summing to 5.0 min.", "r²SCAN relaxation (13 atoms, 5×5×5 k-mesh, spin-polarised, 5 steps): 21 s on 16 vCPUs (Intel Xeon).", "r²SCAN single point with band energies, 3 runs (13 atoms, 7×7×7 k-mesh, spin-polarised): from 31 s (bands at 12 k-points) to 66 s (bands at 108 k-points) on 16 vCPUs (Intel Xeon), summing to 2.2 min.", "r²SCAN single point with density of states (13 atoms, 4×4×4 k-mesh, 8×8×8 k-mesh for the density of states, spin-polarised): 24 s on 16 vCPUs (Intel Xeon).", "r²SCAN+SOC single point with density of states (13 atoms, 4×4×4 k-mesh, 8×8×8 k-mesh for the density of states): 1.7 min on 16 vCPUs (Intel Xeon).", "r²SCAN+SOC single point with band energies (13 atoms, 4×4×4 k-mesh, bands at 11 k-points): 35 s on 16 vCPUs (Intel Xeon).", "Together these used 2.9 vCPU-hours."]}}